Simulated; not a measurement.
{"formula": "Sc3Fe2Si3", "space_group": "Cmcm", "property": "dilute substitutional solute", "of": {"solute": "B", "on_the_site_of": "Si"}, "method": {"name": "r²SCAN supercell, relaxed in a fixed cell and corrected for its strain", "program": "dft", "known_error": "In pure non-magnetic metals, plain r²SCAN missed 22 measured heats of solution by 0.13 eV on average and up to 0.5, 32 changes of volume by 0.6 Å³ and up to 3.8, with transition metals' the worst, and 18 bindings with a vacancy by 0.07 eV and up to 0.2, and all three heats at saturation were 0.3 to 0.7 eV too high; no compound was checked; no magnet was checked in this functional."}, "notes": ["One atom of B took the place of one of Si in an antiferromagnetic supercell of 80 atoms that repeats every 9.9 Å, and the atoms were relaxed in the fixed cell. Each of two unlike sites was calculated.", "An element's sites are numbered in the order in which the structure lists them.", "The remaining notes are on the crystal's structure and ground state.", "r²SCAN puts the magnetic metals Cr, Fe and Co too low in energy beside many of their compounds, so one that has been made can seem unstable, most of all where that element is among its competing phases.", "r²SCAN can give a metal moments that are too large, or that the real one lacks, and can choose the wrong order."], "caution": "Some of these results are doubtful; see the notes after them.", "structure": {"cell": {"a": 3.964, "b": 9.935, "c": 13.013}, "sites": [["Sc", "4c", 0, 0.1347, 0.25], ["Sc", "8f", 0, 0.417, 0.1129], ["Fe", "8f", 0, 0.2849, 0.583], ["Si", "4c", 0, 0.8297, 0.25], ["Si", "8f", 0, 0.1137, 0.0403]], "relaxed_in": "r²SCAN", "starting_structure": "a calculated one from the Materials Project"}, "values": {"replaces": "Si", "site": ["Si", "8f", 0, 0.1137, 0.0403], "heat_of_solution_from_its_element_eV": -0.1, "chemical_potential_of_the_replaced_atom_for_that_heat_from_its_element_eV": -1.07, "heat_of_solution_at_saturation_eV": 0.89, "change_of_volume_Å3_per_solute_atom": -9.1}, "ground_state": {"method": "r²SCAN", "program": "dft", "energy_above_hull_meV_per_atom": 4, "magnetic_order": "antiferromagnetic"}, "notes_on_the_results": {"notes": ["Its heat of solution on Si2 is −0.10 eV, counted from α-rhombohedral B (space group R-3m), so dissolving it gives off heat. That is for the growth of the host that favours the solute most, with a chemical potential, counted from the element at 0 K, of −1.07 eV for Si, in equilibrium with solid ScFeSi from the Materials Project, solid Sc₂FeSi₂ from the Materials Project and solid Sc₂Fe₃Si from the Materials Project. The heat would be 0.61 eV on Si1. At saturation the heat on Si2 is 0.89 eV, with chemical potentials, counted from the elements at 0 K, of −0.99 eV for B and −1.07 eV for Si, in equilibrium with solid ScFeSi from the Materials Project, solid ScB₂ from the Materials Project and solid Sc₂Fe₃Si from the Materials Project. The higher the heat at saturation, the less dissolves there. The other elements' sites weren't calculated, and may be cheaper.", "With the B on Si2, relaxing moves the nearest atoms: 3 Fe by 0.19 Å inwards on average; 1 Si by 0.13 Å inwards; 1 Sc by 0.14 Å inwards. The B ends 0.14 Å off the site, and as nearest neighbours has 3 Fe at 2.14 to 2.16 Å, 1 Si at 2.26 Å and 3 Sc at 2.69 to 2.73 Å. By the cell's stress and the host's bulk modulus, each atom of B would shrink the crystal by 9.1 Å³, or 57% of a mean atom's volume. For the fixed cell's strain, 0.01 eV has been taken off its energy there. The B itself has next to no moment. The cell has a net moment of 0.38 μB.", "On Si1 the B would change the volume by −7.5 Å³, and has 2 Fe at 2.27 Å and 6 Sc at 2.55 to 2.76 Å.", "No site between the atoms was calculated, and B usually prefers one in a metal. Each cell was relaxed again after the B had been pushed 0.3 Å off its place, so that no symmetry could hold it. That gained no more than 0.02 eV. A lower form may still have been missed. Zero-point motion and the entropy of vibrations are left out."]}, "run_times": {"this_property": ["Choice of a supercell: 2 s on 16 vCPUs (AMD EPYC).", "r²SCAN single point, 5 runs (spin-polarised): from 61 s (16 atoms, 720 k-points) to 8.7 min (80 atoms, 144 k-points) on 16 vCPUs (AMD EPYC), summing to 19 min.", "r²SCAN relaxation in a fixed cell, 6 runs (80 atoms, 18 k-points, spin-polarised): from 2.0 min (4 steps) to 4.0 min (6 steps) on 16 vCPUs (AMD EPYC), summing to 17 min.", "Together these used 9.8 vCPU-hours.", "Its runs, timed or not, include those on the perfect crystal, but not any shared ones behind its elements' energies and its competing phases."]}}